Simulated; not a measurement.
{"series": "CH3N(CH3)CH2CHN(CH2)CH3* → CH3N(CH3)CH2CN(CH2)CH3* + H*, on the clean faces of conductors", "what_changes": "the face", "about": "These values are gathered from the members' own records, and the series may have further members that aren't given here. A pair of members is compared in the methods that have both. The methods disagree on it if two put it in opposite orders, each by more than any stated margin, and it's otherwise too close to tell if one is within that margin. Signs are counted likewise. A percentage is null where the mean size is within the margin. Agreement between methods doesn't show that they're right.", "quantities": [{"quantity": "the reaction's energy, in eV", "methods_and_checks": ["Plane-wave PAW DFT. rev-vdW-DF2 made the structures and vibrations, from starts that learned potentials proposed, and r²SCAN+rVV10, optB88-vdW and RPBE are single points on those structures. optB88-vdW is close kin to rev-vdW-DF2, so their agreement shows little, and RPBE has no dispersion, so it binds large fragments too weakly. A star marks what is adsorbed. Each fragment is alone in its cell on a clean face, where a film that grows is crowded and rough. Energies are electronic, with no zero-point energy unless they say so. Against 9 binding energies of H, O and small molecules on Ru, Rh and Ir, derived from measurements, the mean absolute error was 0.33 eV (29% of the mean size) in rev-vdW-DF2, 0.49 (43%) in r²SCAN+rVV10, 0.33 (29%) in optB88-vdW and 0.29 (25%) in RPBE. In rev-vdW-DF2, all of them were too strong. RPBE's error is mostly that of NH₃ and two alkanes, which it binds too weakly or not at all. In rev-vdW-DF2, 7 differences between them of over 0.2 eV (0.61 on average) were 25% off, and 100% had the right sign. So rev-vdW-DF2 missed our pass mark (0.2 eV and 25%, with differences under 50% off and 85% right in sign). Trends between faces are barely tested. No measured case had a halogen, a precursor or a large ligand, or was on Mo or a compound."], "members": [{"member": "CoAl(110)", "rev-vdW-DF2": -0.27, "r²SCAN+rVV10": -0.52, "optB88-vdW": -0.14, "RPBE": -0.34}, {"member": "NiSi₂(111)", "rev-vdW-DF2": -0.21, "r²SCAN+rVV10": -0.42, "optB88-vdW": -0.12, "RPBE": 0.17}], "agreement": {"margin": 0.05, "all methods but RPBE": {"on_each_member's_sign": {"agree": 2, "disagree": 0}, "on_each_pair's_order": {"agree": 0, "disagree": 0, "too_close_to_tell": 1}}, "all methods": {"on_each_member's_sign": {"agree": 1, "disagree": 1}, "on_each_pair's_order": {"agree": 0, "disagree": 0, "too_close_to_tell": 1}}, "r²SCAN+rVV10 against rev-vdW-DF2": {"on_each_member's_sign": {"agree": 2, "disagree": 0}, "on_each_pair's_order": {"agree": 1, "disagree": 0}, "mean_difference": -0.23, "mean_absolute_difference_as_percent_of_the_mean_size": 95.8, "mean_absolute_difference_in_changes_between_members_as_percent_of_their_mean_size": 66.7}, "optB88-vdW against rev-vdW-DF2": {"on_each_member's_sign": {"agree": 2, "disagree": 0}, "on_each_pair's_order": {"agree": 0, "disagree": 0, "too_close_to_tell": 1}, "mean_difference": 0.11, "mean_absolute_difference_as_percent_of_the_mean_size": 45.8, "mean_absolute_difference_in_changes_between_members_as_percent_of_their_mean_size": 66.7}, "RPBE against rev-vdW-DF2": {"on_each_member's_sign": {"agree": 1, "disagree": 1}, "on_each_pair's_order": {"agree": 1, "disagree": 0}, "mean_difference": 0.155, "mean_absolute_difference_as_percent_of_the_mean_size": 93.8, "mean_absolute_difference_in_changes_between_members_as_percent_of_their_mean_size": 750.0}}}, {"quantity": "the barrier, as the rise from the reactants to the highest of them, the top and the products, in eV", "methods_and_checks": ["Plane-wave PAW DFT. rev-vdW-DF2 made the structures and vibrations, from starts that learned potentials proposed, and r²SCAN+rVV10, optB88-vdW and RPBE are single points on those structures. optB88-vdW is close kin to rev-vdW-DF2, so their agreement shows little, and RPBE has no dispersion, so it binds large fragments too weakly. A star marks what is adsorbed. Each fragment is alone in its cell on a clean face, where a film that grows is crowded and rough. Energies are electronic, with no zero-point energy unless they say so. Against 15 barriers of small molecules on Ru, Rh, Ir and NiAl, derived from measurements (three are those of functionals that match molecular beams, one of them RPBE), the mean absolute error was 0.41 eV (46% of the mean size) in rev-vdW-DF2, 0.50 (55%) in r²SCAN+rVV10, 0.35 (39%) in optB88-vdW and 0.16 (18%) in RPBE. On average rev-vdW-DF2 put the 7 from the gas 0.56 eV (77%) too low, the 5 splittings on the surface 0.29 eV (31%) too low and the 3 recombinations 0.28 eV (22%) too high. In rev-vdW-DF2, 29 differences between them of over 0.2 eV (0.87 on average) were 58% off, and 86% had the right sign. So rev-vdW-DF2 missed our pass mark (0.2 eV and 25%, with differences under 50% off and 85% right in sign). RPBE met it. Trends between faces are barely tested. No measured case had a halogen, a precursor or a large ligand, or was on Mo or a silicide."], "members": [{"member": "CoAl(110)", "rev-vdW-DF2": 0.61, "r²SCAN+rVV10": 0.44, "optB88-vdW": 0.72, "RPBE": 0.75}, {"member": "NiSi₂(111)", "rev-vdW-DF2": 1.01, "r²SCAN+rVV10": 0.91, "optB88-vdW": 1.15, "RPBE": 1.36}], "agreement": {"margin": 0.05, "all methods but RPBE": {"on_each_member's_sign": {"agree": 2, "disagree": 0}, "on_each_pair's_order": {"agree": 1, "disagree": 0}}, "all methods": {"on_each_member's_sign": {"agree": 2, "disagree": 0}, "on_each_pair's_order": {"agree": 1, "disagree": 0}}, "r²SCAN+rVV10 against rev-vdW-DF2": {"on_each_member's_sign": {"agree": 2, "disagree": 0}, "on_each_pair's_order": {"agree": 1, "disagree": 0}, "mean_difference": -0.135, "mean_absolute_difference_as_percent_of_the_mean_size": 16.7, "mean_absolute_difference_in_changes_between_members_as_percent_of_their_mean_size": 17.5}, "optB88-vdW against rev-vdW-DF2": {"on_each_member's_sign": {"agree": 2, "disagree": 0}, "on_each_pair's_order": {"agree": 1, "disagree": 0}, "mean_difference": 0.125, "mean_absolute_difference_as_percent_of_the_mean_size": 15.4, "mean_absolute_difference_in_changes_between_members_as_percent_of_their_mean_size": 7.5}, "RPBE against rev-vdW-DF2": {"on_each_member's_sign": {"agree": 2, "disagree": 0}, "on_each_pair's_order": {"agree": 1, "disagree": 0}, "mean_difference": 0.245, "mean_absolute_difference_as_percent_of_the_mean_size": 30.2, "mean_absolute_difference_in_changes_between_members_as_percent_of_their_mean_size": 52.5}}}]}